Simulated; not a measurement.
{"material": "amorphous SiO₂/largely crystalline HfO₂ with an oxide layer of 75% Ta and 25% Pm", "family": "dipole layers between amorphous silica and largely crystalline hafnia", "design": {"dopant": "Pm", "codopant": "Ta", "share": 75}, "added_cations_1e14_per_cm2": {"Pm": 1.81, "Ta": 5.44}, "method": "Learned potentials made this structure. NEP89 quenched the two films, and PET-MAD relaxed them, and then, with every mass set to 25 u, melted the middle of the stack at 5000 K, held it at 3200 K for 4.5 ps, cooled it to 1400 K in 9 ps and then to 100 K, and relaxed it. r²SCAN in our DFT code at 500 eV (PAW, Γ point, dipole correction) then relaxed it for up to 12 steps, towards 0.12 eV/Å. Atoms tagged 0 stayed where the potentials put them, and those tagged 2 moved as one body. The undoped stacks' and crystalline oxides' values were calculated beforehand in our DFT code, with the same PAW files. A threshold shift is the vacuum step of a blank, which is the same stack with a layer of HfO₂, less this stack's. The learned potential is poor for open 4f shells, so it melted La in place of Pm, and only the DFT relaxation tells the two apart. There Pm is trivalent, with its 4f electrons held in the core, so their levels are left out of the gap.", "check_against_measurements": "This method missed its check: for six elements, differences between mean shifts were 0.32 V off, where 0.25 was allowed and predicting no change gives 0.44. That supports a large change's direction, and not its size. The other quantities are unchecked. No measured shift was compared for Pm.", "limits": "There is no silicon channel, gate metal or fixed charge, and the layer was put at the interface by hand. The potentials have no explicit long-range electrostatics. PET-MAD's energies favour large dipoles more than r²SCAN's do, so it probably exaggerates differences between layers. The slab's free faces can set its gap. The melt's height is fixed by an assumed volume for each oxide, which the added thickness mostly repeats.", "note": "This is one small glass. Its step scatters from glass to glass by 0.6 to 1.2 V, depending on the layer, so only the mean of many is a prediction. A state's shares are as our DFT code divides it among the atoms, and another division would give other shares.", "caution": "Some of these results are doubtful; see the notes after them.", "zero_of_the_shifts": "The blank only adds HfO₂ to HfO₂, which should shift nothing, yet its vacuum step lies 0.26 ± 0.05 V from that of the stack with no layer, for an unknown cause. So the zero of these shifts is unsure by about that much, and those from the blank were mostly more negative than the measured ones. This layer's mean shift is negative from the blank and positive from the stack with no layer, so the calculation doesn't show which way it moves a threshold.", "threshold_shift_of_all_cells_V": {"mean": -0.23, "standard_error": 0.068, "cells": 128, "mean_from_the_stack_with_no_layer": 0.035}, "r2SCAN": {"vacuum_step_hafnia_less_silica_eV": -1.626, "slab_gap_eV": 3.681, "highest_filled_state_shares": {"Si": 0.0, "O": 0.96, "Hf": 0.04, "Pm": 0.0, "Ta": 0.0}, "lowest_empty_state_shares": {"Si": 0.01, "O": 0.37, "Hf": 0.05, "Pm": 0.01, "Ta": 0.56}, "threshold_shift_V": -0.776, "largest_force_left_eV_per_angstrom": 0.078, "dopants": {"Pm": {"effective_coordination_number": 5.08, "oxygen_bond_angstrom": 2.363, "share_of_its_oxygens_on_Si": 0.17, "share_of_its_oxygens_on_Hf": 0.5}, "Ta": {"effective_coordination_number": 4.69, "oxygen_bond_angstrom": 1.91, "share_of_its_oxygens_on_Si": 0.25, "share_of_its_oxygens_on_Hf": 0.46}}, "Si_O_Si_bridges": 45, "oxygens_on_one_Si": 7, "O_O_bonds": 0}, "structure_from_the_learned_potentials": {"cell_angstrom": [10.5, 10.5, 30.0], "elements": "Si O O O O O Si Si Si O O Si O O O O Si O Si O O Si Si O O O Si O O Si O O Si Si O Si O Si O O Si Si Si O O O O O Si O O O O O O O O O Si O O O Si O Si O Si O O O Si O Hf Hf Hf O O O O O O O O O O O O Hf Hf Hf O O Hf Hf Hf O Hf Hf O Hf Hf O O O O O Hf O O O Hf Hf O Hf O O O Hf O Hf O O O O O O O O Hf O O O O O O Hf Hf Hf O Hf O O O O O O O O O O Pm O Ta O Ta O O Ta O O O O Ta O Pm O O Ta Ta O", "tags": "11100010111010010101100000010100011110001100100101010010101101101001010122221122211221111112112221212121112211112111221221111222221221212221112211111111111111111111111111", "positions_angstrom": [[9.904, 6.444, 10.929], [9.114, 5.291, 10.051], [4.522, 10.207, 10.048], [1.648, 9.165, 5.788], [3.771, 7.743, 5.41], [7.476, 1.032, 6.051], [2.284, 2.42, 12.232], [8.667, 5.42, 8.465], [5.873, 9.568, 13.094], [1.308, 1.152, 12.417], [5.84, 2.993, 11.414], [5.131, 8.196, 6.198], [10.398, 9.382, 12.483], [7.151, 5.95, 8.345], [3.136, 3.356, 7.354], [7.181, 8.926, 12.35], [9.757, 3.975, 6.442], [6.716, 6.572, 11.381], [4.71, 3.02, 7.326], [3.412, 2.115, 11.067], [1.965, 4.386, 9.438], [0.182, 9.459, 6.404], [2.316, 7.725, 6.107], [6.136, 0.165, 8.074], [9.752, 8.157, 6.067], [8.655, 4.036, 7.631], [6.038, 0.501, 6.514], [2.182, 9.536, 11.147], [9.465, 2.635, 5.637], [2.175, 5.026, 10.975], [4.958, 1.707, 6.388], [1.26, 6.576, 5.688], [10.224, 6.617, 6.252], [3.714, 9.111, 10.917], [2.883, 2.675, 13.74], [4.528, 3.136, 10.404], [4.199, 8.146, 17.911], [5.891, 5.716, 7.356], [1.317, 1.88, 8.655], [0.708, 3.971, 7.159], [6.074, 10.198, 9.566], [6.721, 1.64, 11.751], [0.189, 0.71, 8.814], [9.818, 6.382, 7.824], [8.996, 7.783, 10.545], [0.458, 9.828, 7.98], [9.933, 0.17, 5.689], [6.929, 0.789, 10.42], [9.016, 1.282, 6.405], [1.511, 3.775, 11.839], [6.062, 6.858, 6.182], [10.475, 0.334, 10.348], [9.345, 1.273, 8.025], [4.539, 5.926, 8.247], [3.68, 7.694, 10.096], [2.402, 7.455, 7.717], [9.812, 6.665, 12.582], [9.585, 5.311, 5.514], [0.85, 10.329, 11.607], [3.952, 4.618, 10.821], [4.741, 8.423, 7.768], [4.524, 8.995, 12.325], [10.141, 8.063, 13.374], [5.104, 2.772, 8.87], [7.432, 7.969, 11.021], [5.697, 9.625, 5.691], [1.774, 3.389, 8.224], [0.999, 6.232, 10.719], [5.662, 4.224, 6.756], [6.537, 3.225, 14.601], [3.788, 7.325, 8.524], [6.72, 8.744, 9.789], [4.384, 4.489, 24.15], [7.884, 9.742, 24.168], [6.134, 1.825, 23.053], [7.884, 0.71, 22.775], [2.613, 6.294, 20.942], [4.384, 5.928, 18.96], [6.135, 8.447, 24.537], [4.385, 3.236, 22.565], [7.888, 8.491, 22.582], [8.503, 8.908, 17.177], [5.985, 0.699, 12.872], [6.132, 5.637, 24.582], [6.13, 0.391, 24.589], [0.681, 3.439, 19.376], [2.283, 4.469, 17.322], [1.009, 5.041, 20.66], [7.909, 10.129, 20.706], [4.418, 5.089, 20.794], [8.267, 0.774, 14.997], [4.384, 0.709, 22.768], [5.997, 7.451, 18.924], [2.738, 2.908, 18.553], [4.383, 9.744, 24.165], [0.883, 0.71, 22.768], [0.884, 4.491, 24.155], [10.344, 1.537, 19.339], [4.386, 8.489, 22.581], [2.613, 6.656, 18.097], [7.882, 4.489, 24.153], [10.415, 10.18, 18.387], [2.634, 0.393, 24.586], [8.18, 0.744, 18.973], [7.856, 6.488, 19.011], [1.906, 1.109, 18.898], [2.635, 7.079, 23.062], [9.63, 3.197, 24.528], [6.399, 1.277, 20.874], [5.759, 9.181, 14.665], [1.674, 10.329, 17.133], [9.918, 8.091, 18.474], [9.637, 8.45, 24.538], [7.778, 5.225, 20.552], [8.378, 3.567, 19.421], [1.104, 7.811, 14.101], [7.884, 5.965, 22.77], [9.633, 1.828, 23.057], [2.964, 3.766, 20.334], [9.635, 7.08, 23.063], [2.636, 5.638, 24.583], [6.064, 3.993, 20.359], [1.561, 4.921, 14.775], [9.667, 5.64, 21.077], [7.04, 1.954, 17.079], [2.635, 3.198, 24.52], [0.879, 3.237, 22.571], [9.635, 0.393, 24.59], [2.634, 1.826, 23.051], [7.883, 3.238, 22.568], [6.453, 9.094, 19.801], [9.634, 5.638, 24.583], [0.885, 5.962, 22.769], [3.297, 9.651, 15.96], [0.884, 8.488, 22.581], [8.954, 0.38, 16.88], [0.884, 9.744, 24.164], [6.134, 7.08, 23.061], [6.133, 3.195, 24.522], [6.761, 2.339, 19.282], [0.714, 6.17, 18.932], [6.073, 6.53, 20.93], [4.385, 5.962, 22.764], [2.634, 8.45, 24.535], [7.19, 6.22, 14.557], [9.52, 1.194, 21.068], [9.371, 6.579, 16.66], [4.835, 2.855, 18.122], [6.267, 7.629, 16.757], [4.287, 7.056, 14.254], [9.586, 4.384, 17.444], [9.263, 8.708, 20.189], [2.408, 6.502, 14.175], [8.113, 2.233, 12.366], [2.637, 3.474, 15.454], [4.344, 4.14, 15.562], [6.994, 4.692, 17.086], [4.483, 8.24, 15.937], [0.234, 10.496, 15.912], [1.457, 8.36, 17.886], [2.926, 6.859, 16.135], [2.757, 5.922, 12.437], [7.978, 7.39, 15.736], [9.884, 2.106, 17.455], [5.654, 5.481, 12.888], [2.459, 1.949, 16.529], [9.002, 8.366, 14.463], [8.217, 2.436, 14.266], [5.955, 3.385, 16.513], [9.429, 3.498, 15.072]]}, "structure_after_r2SCAN": {"cell_angstrom": [10.5, 10.5, 30.0], "elements": "Si O O O O O Si Si Si O O Si O O O O Si O Si O O Si Si O O O Si O O Si O O Si Si O Si O Si O O Si Si Si O O O O O Si O O O O O O O O O Si O O O Si O Si O Si O O O Si O Hf Hf Hf O O O O O O O O O O O O Hf Hf Hf O O Hf Hf Hf O Hf Hf O Hf Hf O O O O O Hf O O O Hf Hf O Hf O O O Hf O Hf O O O O O O O O Hf O O O O O O Hf Hf Hf O Hf O O O O O O O O O O Pm O Ta O Ta O O Ta O O O O Ta O Pm O O Ta Ta O", "tags": "11100010111010010101100000010100011110001100100101010010101101101001010122221122211221111112112221212121112211112111221221111222221221212221112211111111111111111111111111", "positions_angstrom": [[9.951, 6.39, 10.87], [9.148, 5.222, 10.028], [4.562, 10.158, 10.069], [1.648, 9.165, 5.788], [3.771, 7.743, 5.41], [7.476, 1.032, 6.051], [2.28, 2.352, 12.146], [8.667, 5.42, 8.465], [5.973, 9.427, 13.082], [1.238, 1.136, 12.382], [5.825, 2.87, 11.457], [5.131, 8.196, 6.198], [10.452, 9.275, 12.479], [7.151, 5.95, 8.345], [3.136, 3.356, 7.354], [7.261, 8.814, 12.295], [9.757, 3.975, 6.442], [6.738, 6.486, 11.296], [4.71, 3.02, 7.326], [3.377, 2.034, 10.962], [2.026, 4.38, 9.42], [0.182, 9.459, 6.404], [2.316, 7.725, 6.107], [6.136, 0.165, 8.074], [9.752, 8.157, 6.067], [8.655, 4.036, 7.631], [6.038, 0.501, 6.514], [2.237, 9.523, 11.206], [9.465, 2.635, 5.637], [2.208, 4.995, 10.95], [4.958, 1.707, 6.388], [1.26, 6.576, 5.688], [10.224, 6.617, 6.252], [3.756, 9.07, 10.947], [3.003, 2.519, 13.596], [4.54, 3.052, 10.403], [4.413, 7.701, 17.836], [5.891, 5.716, 7.356], [1.317, 1.88, 8.655], [0.708, 3.971, 7.159], [6.1, 10.139, 9.549], [6.777, 1.541, 11.753], [0.189, 0.71, 8.814], [9.818, 6.382, 7.824], [9.028, 7.71, 10.484], [0.458, 9.828, 7.98], [9.933, 0.17, 5.689], [6.964, 0.714, 10.405], [9.016, 1.282, 6.405], [1.532, 3.736, 11.803], [6.062, 6.858, 6.182], [10.492, 0.261, 10.333], [9.345, 1.273, 8.025], [4.539, 5.926, 8.247], [3.688, 7.672, 10.099], [2.402, 7.455, 7.717], [9.879, 6.561, 12.516], [9.585, 5.311, 5.514], [0.86, 10.267, 11.602], [4.005, 4.533, 10.843], [4.741, 8.423, 7.768], [4.585, 8.915, 12.34], [10.24, 7.929, 13.34], [5.104, 2.772, 8.87], [7.461, 7.878, 10.953], [5.697, 9.625, 5.691], [1.774, 3.389, 8.224], [1.039, 6.205, 10.64], [5.662, 4.224, 6.756], [6.791, 2.814, 14.572], [3.788, 7.325, 8.524], [6.745, 8.679, 9.737], [4.549, 3.778, 23.955], [8.049, 9.03, 23.974], [6.299, 1.114, 22.859], [8.049, -0.002, 22.581], [2.786, 5.793, 20.698], [4.575, 5.39, 18.758], [6.301, 7.736, 24.343], [4.55, 2.525, 22.37], [8.053, 7.78, 22.388], [8.613, 8.404, 17.035], [6.094, 0.563, 12.884], [6.297, 4.925, 24.388], [6.296, -0.321, 24.395], [0.757, 3.021, 19.086], [2.456, 4.138, 17.197], [1.161, 4.566, 20.414], [8.093, 9.539, 20.511], [4.58, 4.5, 20.561], [8.582, 0.566, 14.756], [4.549, -0.002, 22.573], [6.191, 6.855, 18.749], [2.812, 2.448, 18.359], [4.549, 9.032, 23.97], [1.049, -0.001, 22.574], [1.049, 3.779, 23.961], [10.333, 1.125, 19.113], [4.551, 7.778, 22.387], [2.798, 6.248, 17.997], [8.048, 3.778, 23.959], [10.51, 9.754, 18.162], [2.799, -0.318, 24.391], [8.296, 0.192, 18.796], [8.023, 5.786, 18.806], [1.955, 0.687, 18.701], [2.801, 6.368, 22.868], [9.796, 2.486, 24.334], [6.538, 0.655, 20.692], [5.92, 8.931, 14.634], [1.793, 9.924, 16.975], [10.118, 7.641, 18.26], [9.802, 7.738, 24.344], [7.935, 4.581, 20.389], [8.571, 2.882, 19.334], [1.184, 7.639, 14.081], [8.05, 5.253, 22.575], [9.798, 1.116, 22.863], [3.032, 3.27, 20.167], [9.801, 6.369, 22.869], [2.801, 4.927, 24.388], [6.207, 3.379, 20.187], [1.756, 4.722, 14.639], [9.815, 5.086, 20.883], [6.928, 1.167, 16.908], [2.8, 2.486, 24.326], [1.044, 2.526, 22.377], [9.8, -0.319, 24.395], [2.799, 1.115, 22.857], [8.049, 2.526, 22.374], [6.65, 8.471, 19.649], [9.799, 4.926, 24.389], [1.051, 5.251, 22.574], [3.481, 9.289, 15.913], [1.05, 7.777, 22.387], [9.07, -0.121, 16.617], [1.049, 9.033, 23.97], [6.3, 6.369, 22.867], [6.298, 2.484, 24.328], [6.868, 1.718, 19.103], [0.845, 5.755, 18.746], [6.25, 5.9, 20.741], [4.55, 5.251, 22.57], [2.799, 7.739, 24.341], [7.339, 5.821, 14.339], [9.705, 0.548, 20.866], [9.533, 6.085, 16.447], [4.877, 2.303, 18.012], [6.425, 7.077, 16.596], [4.454, 6.775, 14.14], [9.633, 3.959, 17.378], [9.451, 8.147, 19.98], [2.512, 6.335, 14.104], [8.204, 2.165, 12.235], [2.757, 3.219, 15.356], [4.527, 3.691, 15.482], [7.193, 3.895, 17.126], [4.678, 7.887, 15.859], [0.378, 10.017, 15.714], [1.642, 7.956, 17.728], [3.138, 6.523, 16.037], [2.792, 5.901, 12.326], [8.138, 6.937, 15.579], [9.806, 1.665, 17.223], [5.731, 5.315, 12.744], [2.479, 1.634, 16.328], [9.063, 8.125, 14.417], [8.521, 2.261, 14.128], [6.054, 2.743, 16.391], [9.674, 3.336, 15.027]]}, "notes_on_the_results": {"known_limit": "Where our DFT code holds a lanthanide's 4f shell in the core, it uses pslibrary's PAW files with an added f projector. That projector was set by agreement with VASP, so a repeat in VASP isn't wholly independent. "}, "run_times": ["melt and quench of 2 cells with the learned potential PET-MAD, 64 runs (170 atoms): 2,063 to 6,745 s each on 4 vCPUs (AMD EPYC, Intel Xeon).", "r²SCAN relaxation in our DFT code, 128 runs (170 atoms): 132 to 729 s each on 16 vCPUs (AMD EPYC, Intel Xeon).", "HSE06 single point in our DFT code, 4 runs (170 atoms): 686 to 1,830 s each on 16 vCPUs (AMD EPYC, Intel Xeon)."]}